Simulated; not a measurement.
{"series": "dissociative adsorption, as the reaction changes (crystal: Si₀.₅Ge₀.₅; face: (001)-2×1; cover of the other sites: H; strain: that of growth on Si; at the two atoms of one dimer (bare Si and bare Si))", "what_changes": "the reaction", "about": "These values are gathered from the members' own records, and the series may have further members that aren't given here. A pair of members is compared in the methods that have both. The methods disagree on it if two put it in opposite orders, each by more than any stated margin, and it's otherwise too close to tell if one is within that margin. Signs are counted likewise. A percentage is null where the mean size is within the margin. Agreement between methods doesn't show that they're right.", "quantities": [{"quantity": "the barrier from the lowest earlier minimum on the surface to the saddle, in eV", "methods_and_checks": ["Plane-wave PAW DFT on slabs in the DFT code, with no zero-point terms. A learned potential proposed the structures, r²SCAN+rVV10 converged them, and any other method is a single point on those. This sort of step missed our check against measurements. Against 3 measured activation energies of hydrides' and HCl's sticking on Si(001) and Ge(001), with zero-point terms added and the lowest of our mechanisms for each, r²SCAN+rVV10 was off by 0.33 eV on average (98% of their mean size), and too low in each. On the same structures the error was 0.26 eV (77%) in HSE06-D3(BJ), 0.21 eV (62%) in rev-vdW-DF2, 0.19 eV (57%) in RPBE. An apparent activation energy of sticking is only a rough measure of the saddle's energy from the gas. RPBE has no dispersion term, so can put a state that dispersion binds, as it does a large adsorbed molecule, far too high. The methods' agreement is therefore also counted without it."], "members": [{"member": "B₂H₆(g) → BH₃* + BH₃(g)", "note": "Only a part of the step has a saddle."}, {"member": "Ge₂H₆(g) → GeH₃* + GeH₃*", "note": "No path was found."}, {"member": "SiHCl₃(g) → SiHCl₂* + Cl*", "r²SCAN+rVV10": 0.25, "HSE06-D3(BJ)": 0.24, "rev-vdW-DF2": 0.28, "RPBE": 0.2, "ωB97M-V": 0.28}, {"member": "SiH₂Cl₂(g) → SiH₂Cl* + Cl*", "r²SCAN+rVV10": 0.07, "HSE06-D3(BJ)": 0.04, "rev-vdW-DF2": 0.12, "RPBE": 0.11, "ωB97M-V": 0.13}, {"member": "Si₂H₆(g) → SiH₃* + SiH₃*", "note": "Its own record lists a doubt.", "r²SCAN+rVV10": 0.59, "HSE06-D3(BJ)": 0.63, "rev-vdW-DF2": 0.62, "RPBE": 0.65, "ωB97M-V": 0.75}], "agreement": {"margin": 0.03, "all methods but RPBE": {"on_each_member's_sign": {"agree": 3, "disagree": 0}, "on_each_pair's_order": {"agree": 3, "disagree": 0}}, "all methods": {"on_each_member's_sign": {"agree": 3, "disagree": 0}, "on_each_pair's_order": {"agree": 3, "disagree": 0}}, "HSE06-D3(BJ) against r²SCAN+rVV10": {"on_each_member's_sign": {"agree": 3, "disagree": 0}, "on_each_pair's_order": {"agree": 3, "disagree": 0}, "mean_difference": 0.0, "mean_absolute_difference_as_percent_of_the_mean_size": 8.8, "mean_absolute_difference_in_changes_between_members_as_percent_of_their_mean_size": 13.5}, "rev-vdW-DF2 against r²SCAN+rVV10": {"on_each_member's_sign": {"agree": 3, "disagree": 0}, "on_each_pair's_order": {"agree": 3, "disagree": 0}, "mean_difference": 0.0367, "mean_absolute_difference_as_percent_of_the_mean_size": 12.1, "mean_absolute_difference_in_changes_between_members_as_percent_of_their_mean_size": 3.8}, "ωB97M-V against r²SCAN+rVV10": {"on_each_member's_sign": {"agree": 3, "disagree": 0}, "on_each_pair's_order": {"agree": 3, "disagree": 0}, "mean_difference": 0.0833, "mean_absolute_difference_as_percent_of_the_mean_size": 27.5, "mean_absolute_difference_in_changes_between_members_as_percent_of_their_mean_size": 25.0}, "RPBE against r²SCAN+rVV10": {"on_each_member's_sign": {"agree": 3, "disagree": 0}, "on_each_pair's_order": {"agree": 3, "disagree": 0}, "mean_difference": 0.0167, "mean_absolute_difference_as_percent_of_the_mean_size": 16.5, "mean_absolute_difference_in_changes_between_members_as_percent_of_their_mean_size": 21.2}}}, {"quantity": "the largest rise on the whole way from the reactants to the products, any desorption included, in eV", "methods_and_checks": ["Plane-wave PAW DFT on slabs in the DFT code, with no zero-point terms. A learned potential proposed the structures, r²SCAN+rVV10 converged them, and any other method is a single point on those. This sort of step missed our check against measurements. Against 3 measured activation energies of hydrides' and HCl's sticking on Si(001) and Ge(001), with zero-point terms added and the lowest of our mechanisms for each, r²SCAN+rVV10 was off by 0.33 eV on average (98% of their mean size), and too low in each. On the same structures the error was 0.26 eV (77%) in HSE06-D3(BJ), 0.21 eV (62%) in rev-vdW-DF2, 0.19 eV (57%) in RPBE. An apparent activation energy of sticking is only a rough measure of the saddle's energy from the gas. RPBE has no dispersion term, so can put a state that dispersion binds, as it does a large adsorbed molecule, far too high. The methods' agreement is therefore also counted without it."], "members": [{"member": "B₂H₆(g) → BH₃* + BH₃(g)", "r²SCAN+rVV10": 0.59, "HSE06-D3(BJ)": 0.64, "rev-vdW-DF2": 0.56, "RPBE": 0.33, "ωB97M-V": 0.44}, {"member": "Ge₂H₆(g) → GeH₃* + GeH₃*", "note": "No path was found."}, {"member": "SiHCl₃(g) → SiHCl₂* + Cl*", "r²SCAN+rVV10": 0.25, "HSE06-D3(BJ)": 0.24, "rev-vdW-DF2": 0.28, "RPBE": 0.49, "ωB97M-V": 0.28}, {"member": "SiH₂Cl₂(g) → SiH₂Cl* + Cl*", "r²SCAN+rVV10": 0.07, "HSE06-D3(BJ)": 0.04, "rev-vdW-DF2": 0.12, "RPBE": 0.26, "ωB97M-V": 0.13}, {"member": "Si₂H₆(g) → SiH₃* + SiH₃*", "note": "Its own record lists a doubt.", "r²SCAN+rVV10": 0.59, "HSE06-D3(BJ)": 0.63, "rev-vdW-DF2": 0.62, "RPBE": 0.81, "ωB97M-V": 0.75}], "agreement": {"margin": 0.03, "all methods but RPBE": {"on_each_member's_sign": {"agree": 4, "disagree": 0}, "on_each_pair's_order": {"agree": 5, "disagree": 0, "too_close_to_tell": 1}}, "all methods": {"on_each_member's_sign": {"agree": 4, "disagree": 0}, "on_each_pair's_order": {"agree": 4, "disagree": 1, "too_close_to_tell": 1}}, "HSE06-D3(BJ) against r²SCAN+rVV10": {"on_each_member's_sign": {"agree": 4, "disagree": 0}, "on_each_pair's_order": {"agree": 5, "disagree": 0, "too_close_to_tell": 1}, "mean_difference": 0.0125, "mean_absolute_difference_as_percent_of_the_mean_size": 8.7, "mean_absolute_difference_in_changes_between_members_as_percent_of_their_mean_size": 15.3}, "rev-vdW-DF2 against r²SCAN+rVV10": {"on_each_member's_sign": {"agree": 4, "disagree": 0}, "on_each_pair's_order": {"agree": 5, "disagree": 0, "too_close_to_tell": 1}, "mean_difference": 0.02, "mean_absolute_difference_as_percent_of_the_mean_size": 9.3, "mean_absolute_difference_in_changes_between_members_as_percent_of_their_mean_size": 12.6}, "ωB97M-V against r²SCAN+rVV10": {"on_each_member's_sign": {"agree": 4, "disagree": 0}, "on_each_pair's_order": {"agree": 5, "disagree": 0, "too_close_to_tell": 1}, "mean_difference": 0.025, "mean_absolute_difference_as_percent_of_the_mean_size": 26.7, "mean_absolute_difference_in_changes_between_members_as_percent_of_their_mean_size": 50.5}, "RPBE against r²SCAN+rVV10": {"on_each_member's_sign": {"agree": 4, "disagree": 0}, "on_each_pair's_order": {"agree": 4, "disagree": 1, "too_close_to_tell": 1}, "mean_difference": 0.0975, "mean_absolute_difference_as_percent_of_the_mean_size": 60.7, "mean_absolute_difference_in_changes_between_members_as_percent_of_their_mean_size": 80.5}}}, {"quantity": "the saddle's energy from the gas, in eV", "methods_and_checks": ["Plane-wave PAW DFT on slabs in the DFT code, with no zero-point terms. A learned potential proposed the structures, r²SCAN+rVV10 converged them, and any other method is a single point on those. This sort of step missed our check against measurements. Against 3 measured activation energies of hydrides' and HCl's sticking on Si(001) and Ge(001), with zero-point terms added and the lowest of our mechanisms for each, r²SCAN+rVV10 was off by 0.33 eV on average (98% of their mean size), and too low in each. On the same structures the error was 0.26 eV (77%) in HSE06-D3(BJ), 0.21 eV (62%) in rev-vdW-DF2, 0.19 eV (57%) in RPBE. An apparent activation energy of sticking is only a rough measure of the saddle's energy from the gas. RPBE has no dispersion term, so can put a state that dispersion binds, as it does a large adsorbed molecule, far too high. The methods' agreement is therefore also counted without it."], "members": [{"member": "B₂H₆(g) → BH₃* + BH₃(g)", "note": "Only a part of the step has a saddle."}, {"member": "Ge₂H₆(g) → GeH₃* + GeH₃*", "note": "No path was found."}, {"member": "SiHCl₃(g) → SiHCl₂* + Cl*", "r²SCAN+rVV10": -0.15, "HSE06-D3(BJ)": -0.36, "rev-vdW-DF2": -0.12, "RPBE": 0.49, "ωB97M-V": -0.25}, {"member": "SiH₂Cl₂(g) → SiH₂Cl* + Cl*", "r²SCAN+rVV10": -0.32, "HSE06-D3(BJ)": -0.5, "rev-vdW-DF2": -0.25, "RPBE": 0.26, "ωB97M-V": -0.4}, {"member": "Si₂H₆(g) → SiH₃* + SiH₃*", "note": "Its own record lists a doubt.", "r²SCAN+rVV10": 0.14, "HSE06-D3(BJ)": -0.01, "rev-vdW-DF2": 0.22, "RPBE": 0.81, "ωB97M-V": 0.18}], "agreement": {"margin": 0.03, "all methods but RPBE": {"on_each_member's_sign": {"agree": 2, "disagree": 0, "too_close_to_tell": 1}, "on_each_pair's_order": {"agree": 3, "disagree": 0}}, "all methods": {"on_each_member's_sign": {"agree": 0, "disagree": 2, "too_close_to_tell": 1}, "on_each_pair's_order": {"agree": 3, "disagree": 0}}, "HSE06-D3(BJ) against r²SCAN+rVV10": {"on_each_member's_sign": {"agree": 2, "disagree": 0, "too_close_to_tell": 1}, "on_each_pair's_order": {"agree": 3, "disagree": 0}, "mean_difference": -0.18, "mean_absolute_difference_as_percent_of_the_mean_size": 88.5, "mean_absolute_difference_in_changes_between_members_as_percent_of_their_mean_size": 13.0}, "rev-vdW-DF2 against r²SCAN+rVV10": {"on_each_member's_sign": {"agree": 3, "disagree": 0}, "on_each_pair's_order": {"agree": 3, "disagree": 0}, "mean_difference": 0.06, "mean_absolute_difference_as_percent_of_the_mean_size": 29.5, "mean_absolute_difference_in_changes_between_members_as_percent_of_their_mean_size": 10.9}, "ωB97M-V against r²SCAN+rVV10": {"on_each_member's_sign": {"agree": 3, "disagree": 0}, "on_each_pair's_order": {"agree": 3, "disagree": 0}, "mean_difference": -0.0467, "mean_absolute_difference_as_percent_of_the_mean_size": 36.1, "mean_absolute_difference_in_changes_between_members_as_percent_of_their_mean_size": 30.4}, "RPBE against r²SCAN+rVV10": {"on_each_member's_sign": {"agree": 1, "disagree": 2}, "on_each_pair's_order": {"agree": 3, "disagree": 0}, "mean_difference": 0.63, "mean_absolute_difference_as_percent_of_the_mean_size": 309.8, "mean_absolute_difference_in_changes_between_members_as_percent_of_their_mean_size": 19.6}}}, {"quantity": "the adsorption energy, in eV", "methods_and_checks": ["Plane-wave PAW DFT on slabs in the DFT code, with no zero-point terms. A learned potential proposed the structures, r²SCAN+rVV10 converged them, and any other method is a single point on those. This sort of step missed our check against measurements. Against 3 measured activation energies of hydrides' and HCl's sticking on Si(001) and Ge(001), with zero-point terms added and the lowest of our mechanisms for each, r²SCAN+rVV10 was off by 0.33 eV on average (98% of their mean size), and too low in each. On the same structures the error was 0.26 eV (77%) in HSE06-D3(BJ), 0.21 eV (62%) in rev-vdW-DF2, 0.19 eV (57%) in RPBE. An apparent activation energy of sticking is only a rough measure of the saddle's energy from the gas. RPBE has no dispersion term, so can put a state that dispersion binds, as it does a large adsorbed molecule, far too high. The methods' agreement is therefore also counted without it."], "members": [{"member": "B₂H₆(g) → BH₃* + BH₃(g)", "r²SCAN+rVV10": -0.28, "HSE06-D3(BJ)": -0.36, "rev-vdW-DF2": -0.25, "RPBE": 0.13, "ωB97M-V": -0.34}, {"member": "Ge₂H₆(g) → GeH₃* + GeH₃*", "r²SCAN+rVV10": -0.51, "HSE06-D3(BJ)": -0.71, "rev-vdW-DF2": -0.48, "RPBE": 0.26, "ωB97M-V": -0.61}, {"member": "SiHCl₃(g) → SiHCl₂* + Cl*", "r²SCAN+rVV10": -0.41, "HSE06-D3(BJ)": -0.6, "rev-vdW-DF2": -0.4, "RPBE": 0.29, "ωB97M-V": -0.53}, {"member": "SiH₂Cl₂(g) → SiH₂Cl* + Cl*", "r²SCAN+rVV10": -0.39, "HSE06-D3(BJ)": -0.53, "rev-vdW-DF2": -0.37, "RPBE": 0.15, "ωB97M-V": -0.53}, {"member": "Si₂H₆(g) → SiH₃* + SiH₃*", "note": "Its own record lists a doubt.", "r²SCAN+rVV10": -0.45, "HSE06-D3(BJ)": -0.64, "rev-vdW-DF2": -0.4, "RPBE": 0.16, "ωB97M-V": -0.57}], "agreement": {"margin": 0.03, "all methods but RPBE": {"on_each_member's_sign": {"agree": 5, "disagree": 0}, "on_each_pair's_order": {"agree": 7, "disagree": 0, "too_close_to_tell": 3}}, "all methods": {"on_each_member's_sign": {"agree": 0, "disagree": 5}, "on_each_pair's_order": {"agree": 0, "disagree": 5, "too_close_to_tell": 5}}, "HSE06-D3(BJ) against r²SCAN+rVV10": {"on_each_member's_sign": {"agree": 5, "disagree": 0}, "on_each_pair's_order": {"agree": 9, "disagree": 0, "too_close_to_tell": 1}, "mean_difference": -0.16, "mean_absolute_difference_as_percent_of_the_mean_size": 39.2, "mean_absolute_difference_in_changes_between_members_as_percent_of_their_mean_size": 55.8}, "rev-vdW-DF2 against r²SCAN+rVV10": {"on_each_member's_sign": {"agree": 5, "disagree": 0}, "on_each_pair's_order": {"agree": 7, "disagree": 0, "too_close_to_tell": 3}, "mean_difference": 0.028, "mean_absolute_difference_as_percent_of_the_mean_size": 6.9, "mean_absolute_difference_in_changes_between_members_as_percent_of_their_mean_size": 17.3}, "ωB97M-V against r²SCAN+rVV10": {"on_each_member's_sign": {"agree": 5, "disagree": 0}, "on_each_pair's_order": {"agree": 9, "disagree": 0, "too_close_to_tell": 1}, "mean_difference": -0.108, "mean_absolute_difference_as_percent_of_the_mean_size": 26.5, "mean_absolute_difference_in_changes_between_members_as_percent_of_their_mean_size": 34.6}, "RPBE against r²SCAN+rVV10": {"on_each_member's_sign": {"agree": 0, "disagree": 5}, "on_each_pair's_order": {"agree": 1, "disagree": 4, "too_close_to_tell": 5}, "mean_difference": 0.606, "mean_absolute_difference_as_percent_of_the_mean_size": 148.5, "mean_absolute_difference_in_changes_between_members_as_percent_of_their_mean_size": 169.2}}}, {"quantity": "the reaction energy, in eV", "methods_and_checks": ["Plane-wave PAW DFT on slabs in the DFT code, with no zero-point terms. A learned potential proposed the structures, r²SCAN+rVV10 converged them, and any other method is a single point on those. This sort of step missed our check against measurements. Against 3 measured activation energies of hydrides' and HCl's sticking on Si(001) and Ge(001), with zero-point terms added and the lowest of our mechanisms for each, r²SCAN+rVV10 was off by 0.33 eV on average (98% of their mean size), and too low in each. On the same structures the error was 0.26 eV (77%) in HSE06-D3(BJ), 0.21 eV (62%) in rev-vdW-DF2, 0.19 eV (57%) in RPBE. An apparent activation energy of sticking is only a rough measure of the saddle's energy from the gas. RPBE has no dispersion term, so can put a state that dispersion binds, as it does a large adsorbed molecule, far too high. The methods' agreement is therefore also counted without it."], "members": [{"member": "B₂H₆(g) → BH₃* + BH₃(g)", "r²SCAN+rVV10": -0.08, "HSE06-D3(BJ)": -0.02, "rev-vdW-DF2": 0.09, "RPBE": 0.29, "ωB97M-V": -0.2}, {"member": "Ge₂H₆(g) → GeH₃* + GeH₃*", "r²SCAN+rVV10": -2.63, "HSE06-D3(BJ)": -2.85, "rev-vdW-DF2": -2.37, "RPBE": -1.76, "ωB97M-V": -2.76}, {"member": "SiHCl₃(g) → SiHCl₂* + Cl*", "r²SCAN+rVV10": -2.42, "HSE06-D3(BJ)": -2.64, "rev-vdW-DF2": -2.2, "RPBE": -1.4, "ωB97M-V": -2.58}, {"member": "SiH₂Cl₂(g) → SiH₂Cl* + Cl*", "r²SCAN+rVV10": -2.38, "HSE06-D3(BJ)": -2.56, "rev-vdW-DF2": -2.15, "RPBE": -1.57, "ωB97M-V": -2.49}, {"member": "Si₂H₆(g) → SiH₃* + SiH₃*", "note": "Its own record lists a doubt.", "r²SCAN+rVV10": -2.64, "HSE06-D3(BJ)": -2.84, "rev-vdW-DF2": -2.4, "RPBE": -1.79, "ωB97M-V": -2.76}], "agreement": {"margin": 0.03, "all methods but RPBE": {"on_each_member's_sign": {"agree": 4, "disagree": 1}, "on_each_pair's_order": {"agree": 9, "disagree": 0, "too_close_to_tell": 1}}, "all methods": {"on_each_member's_sign": {"agree": 4, "disagree": 1}, "on_each_pair's_order": {"agree": 8, "disagree": 1, "too_close_to_tell": 1}}, "HSE06-D3(BJ) against r²SCAN+rVV10": {"on_each_member's_sign": {"agree": 4, "disagree": 0, "too_close_to_tell": 1}, "on_each_pair's_order": {"agree": 9, "disagree": 0, "too_close_to_tell": 1}, "mean_difference": -0.152, "mean_absolute_difference_as_percent_of_the_mean_size": 8.7, "mean_absolute_difference_in_changes_between_members_as_percent_of_their_mean_size": 11.2}, "rev-vdW-DF2 against r²SCAN+rVV10": {"on_each_member's_sign": {"agree": 4, "disagree": 1}, "on_each_pair's_order": {"agree": 9, "disagree": 0, "too_close_to_tell": 1}, "mean_difference": 0.224, "mean_absolute_difference_as_percent_of_the_mean_size": 11.0, "mean_absolute_difference_in_changes_between_members_as_percent_of_their_mean_size": 3.7}, "ωB97M-V against r²SCAN+rVV10": {"on_each_member's_sign": {"agree": 5, "disagree": 0}, "on_each_pair's_order": {"agree": 9, "disagree": 0, "too_close_to_tell": 1}, "mean_difference": -0.128, "mean_absolute_difference_as_percent_of_the_mean_size": 6.3, "mean_absolute_difference_in_changes_between_members_as_percent_of_their_mean_size": 2.0}, "RPBE against r²SCAN+rVV10": {"on_each_member's_sign": {"agree": 4, "disagree": 1}, "on_each_pair's_order": {"agree": 8, "disagree": 1, "too_close_to_tell": 1}, "mean_difference": 0.784, "mean_absolute_difference_as_percent_of_the_mean_size": 38.6, "mean_absolute_difference_in_changes_between_members_as_percent_of_their_mean_size": 25.3}}}]}